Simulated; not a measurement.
{"formula": "Mg2ScNbO6", "space_group": "R3", "property": "surface energy and band edges", "of": {"face": "(1 0 -1 1)", "terminations": ["O, with Sc at 0.44 Å beneath it as cut", "O, with Mg at 0.32 Å beneath it as cut"]}, "method": {"name": "r²SCAN on a slab", "program": "dft"}, "notes": ["The cut breaks 11.7 Mg–O (2.08 to 2.20 Å), 7.8 Sc–O (2.02 to 2.23 Å) and 3.9 Nb–O (2.09 Å) bonds per nm², for the two new faces together.", "The slab's two sides differ, so its energy and stress are their means, and any pair of numbers is in the order of the terminations.", "The slab is bare and stoichiometric. A learned potential (PET-OMat) chose its cut.", "The remaining notes are on the crystal's structure and ground state.", "In a wide-gap oxide of Ti, V, Nb, Ta, Mo or W, the gap in r²SCAN is typically 0 to 15% below the measured edge of absorption, by our tests."], "caution": "Some of these results are doubtful; see the notes after them.", "structure": {"cell": {"a": 5.201, "c": 14.048}, "sites": [["Mg", "3a", 0, 0, 0], ["Mg", "3a", 0, 0, 0.4969], ["Sc", "3a", 0, 0, 0.7118], ["Nb", "3a", 0, 0, 0.2074], ["O", "9b", 0.0324, 0.3447, 0.2696], ["O", "9b", 0.0401, 0.6702, 0.7735]], "relaxed_in": "r²SCAN", "starting_structure": "a calculated one from the Alexandria database", "slab": {"atoms": 50, "thickness_A": 21.4, "surface_cell": {"a": 5.2, "b": 5.56, "gamma": 117.9}}}, "values": {"mean_surface_energy_J_per_m2": null, "ionisation_energy_eV": null, "electron_affinity_eV": null}, "ground_state": {"method": "r²SCAN", "program": "dft", "energy_above_hull_meV_per_atom": 21, "magnetic_order": "none"}, "notes_on_the_results": {"notes": ["Those differ slightly, which adds to the error of any difference between the runs, and can by itself fail a check.", "As cut, the slab has an electric field inside, from a polar cut or from charge that passes between its sides, and it wasn't relaxed. Another termination of this face needn't have one. Such a field tilts a slab's levels, and makes its energy depend on its thickness. So its figures are unreliable, and none is given as a value."], "on_the_method": {"known_error": "None applies, since it gives no value."}}, "run_times": {"this_property": ["The learned potential PET-OMat, first guess at the structure, which DFT may not use (10 atoms): 13 s on 4 vCPUs (AMD EPYC).", "The learned potential PET-OMat, screening and relaxations of candidate slabs, 6 runs (at most 128 atoms): from 1.9 min (1 face) to 8.2 min (14 faces) on 16 vCPUs (AMD EPYC), summing to 21 min.", "r²SCAN single point, 17 runs: from 19 s (40 atoms, 12 k-points, cell with vacuum) to 6.3 min (100 atoms, 64 k-points, cell with vacuum) on 16 vCPUs (AMD EPYC), summing to 23 min.", "r²SCAN single point, 8 runs: from 11 s (10 atoms, 96 k-points) to 33 s (40 atoms, 6 k-points, cell with vacuum) on 4 vCPUs (AMD EPYC), summing to 2.1 min.", "r²SCAN single point, 2 runs (50 atoms, cell with vacuum): 39 s (16 k-points) and 2.1 min (121 k-points) on 16 vCPUs (AMD EPYC).", "r²SCAN relaxation in a fixed cell, 2 runs (9 k-points, cell with vacuum): 30 s (40 atoms, 7 steps) and 46 s (60 atoms, 8 steps) on 16 vCPUs (AMD EPYC).", "r²SCAN single point with band energies (60 atoms, 12 k-points, bands at 29 k-points, cell with vacuum): 66 s on 16 vCPUs (AMD EPYC).", "r²SCAN single point with band energies (10 atoms, 4×4×4 k-mesh, bands at 1 k-point): 7 s on 4 vCPUs (AMD EPYC).", "HSE06 single point with band energies (10 atoms, 4×4×4 k-mesh, bands at 5 k-points): 16 s on 16 vCPUs (AMD EPYC).", "HSE06 single point (40 atoms, 6 k-points, cell with vacuum): 47 s on 16 vCPUs (AMD EPYC).", "Together these used 14 vCPU-hours.", "These runs were for 7 cuts of its faces together."]}}